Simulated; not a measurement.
{"formula": "Na2BaUF8", "space_group": "P1", "property": "Bader charges", "method": {"name": "r²SCAN+U (U = 1 eV on uranium), with Bader's analysis of the density", "program": "our DFT code", "known_error": "In our tests on over 100 crystals, our DFT code's and VASP's mean charges of an element differed by 0.01 e in the median, and by about 0.3 e at most, in perchlorates, where our DFT code's match a calculation with all the electrons."}, "notes": ["A Bader charge is not an oxidation state: in a salt it's usually smaller, and in an alloy it also counts how the atoms share the space.", "Our own script averages the atoms' charges, and gives any maximum of the density on a bond between two like atoms of a non-metal or metalloid to those atoms.", "The values leave out spin–orbit coupling.", "The remaining notes are on the crystal's structure and ground state.", "The ground state's moments on uranium are the spins alone, without the orbital moments that spin–orbit coupling brings. The real moments on uranium, and their order, may be quite different, or they may vanish.", "An order of f orbitals can distort a crystal far more here than it really does.", "In our tests on UO₂, CeO₂ and CeF₃, the gap in r²SCAN+U was about 1 to 3 eV too narrow (against the measured gaps in Chen and Kaltsoyannis, J. Phys. Chem. C 126, 11426, 2022; Lukens et al., Chemical Science, 2023; and Itoh et al., Journal of Luminescence, 2009).", "With spin–orbit coupling a gap in r²SCAN+U is usually too narrow, so it needn't be nearer the real one than the gap without.", "r²SCAN+U can choose the wrong magnetic order, or give one to a crystal that really has none."], "caution": "The crystal's structure or ground state is in some doubt; see the notes after the results.", "structure": {"cell": {"a": 5.619, "b": 5.837, "c": 6.994, "alpha": 111.88, "beta": 110.1, "gamma": 97.14}, "sites": [["Na", "1a", 0, 0, 0], ["Na", "1a", 0.3185, 0.8194, 0.6431], ["Ba", "1a", 0.5354, 0.5371, 0.0808], ["U", "1a", 0.7787, 0.2776, 0.5594], ["F", "1a", 0.1202, 0.1357, 0.7405], ["F", "1a", 0.1283, 0.6437, 0.851], ["F", "1a", 0.4138, 0.2509, 0.2611], ["F", "1a", 0.4805, 0.8939, 0.4169], ["F", "1a", 0.6106, 0.5906, 0.7342], ["F", "1a", 0.7203, 0.2029, 0.854], ["F", "1a", 0.8535, 0.0087, 0.2706], ["F", "1a", 0.9237, 0.5268, 0.418]], "relaxed_in": "r²SCAN+U (U = 1 eV on uranium)", "starting_structure": "a calculated one from the Alexandria database"}, "values": {"mean_charges_e": {"Na": 0.91, "Ba": 1.73, "U": 2.91, "F": -0.81}, "mean_basin_volumes_Å3": {"Na": 8.7, "Ba": 23.5, "U": 16.0, "F": 16.5}}, "ground_state": {"method": "r²SCAN+U", "program": "our DFT code", "energy_above_hull_meV_per_atom": 21, "magnetic_order": "ferromagnetic", "kind_of_order_is_decided_in_this_method": false}, "notes_on_the_results": {"notes": ["The remaining notes are on the crystal's structure and ground state.", "The crystal's relaxation moved far from the starting structure.", "The crystal's structure is within 0.1 Å of space group C2.", "The crystal's relaxation began in space group I-4 with 12 atoms in the primitive cell, and didn't keep that symmetry.", "The magnetic order is undecided, since the lowest states are too close to rank with confidence."]}, "run_times": {"this_property": ["Our DFT code, r²SCAN+U single point with Bader charges (12 atoms, 240 k-points, spin-polarised): 77 s on 16 vCPUs (Intel Xeon)."]}}